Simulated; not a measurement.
{"formula": "KGaTe2", "space_group": "C2/c", "property": "Bader charges", "method": {"name": "r²SCAN+rVV10, with Bader's analysis of the density", "program": "our DFT code", "known_error": "In our tests on over 100 crystals, our DFT code's and VASP's mean charges of an element differed by 0.01 e in the median, and by about 0.3 e at most, in perchlorates, where our DFT code's match a calculation with all the electrons."}, "notes": ["A Bader charge is not an oxidation state: in a salt it's usually smaller, and in an alloy it also counts how the atoms share the space.", "Our own script averages the atoms' charges, and gives any maximum of the density on a bond between two like atoms of a non-metal or metalloid to those atoms.", "The values leave out spin–orbit coupling.", "The remaining notes are on the crystal's structure and ground state.", "A real form can lie above another if it is made at high pressure or temperature. DFT can also misrank two forms, as r²SCAN puts rutile above anatase, and hcp Co above bcc.", "The gap in r²SCAN+rVV10 is typically 20 to 30% too narrow, by our tests.", "With spin–orbit coupling a gap in r²SCAN+rVV10 is usually too narrow, so it needn't be nearer the real one than the gap without."], "caution": "The crystal's structure or ground state is in some doubt; see the notes after the results.", "values": {"mean_charges_e": {"K": 0.82, "Ga": 0.72, "Te": -0.77}, "mean_basin_volumes_Å3": {"K": 23.6, "Ga": 17.5, "Te": 49.6}}, "structure": {"cell": {"a": 11.776, "b": 11.778, "c": 16.409, "beta": 99.72}, "sites": [["K", "8f", 0.0287, 0.1805, 0.3914], ["K", "8f", 0.2215, 0.4301, 0.1182], ["Ga", "8f", 0.1015, 0.1911, 0.66], ["Ga", "8f", 0.1459, 0.4392, 0.8365], ["Te", "4e", 0, 0.4221, 0.25], ["Te", "4e", 0, 0.9457, 0.25], ["Te", "8f", 0.0492, 0.3142, 0.9377], ["Te", "8f", 0.2038, 0.0617, 0.5634], ["Te", "8f", 0.2391, 0.1836, 0.2539]], "relaxed_in": "r²SCAN+rVV10", "starting_structure": "a calculated one from the Materials Project"}, "ground_state": {"method": "r²SCAN+rVV10", "program": "our DFT code", "energy_above_hull_meV_per_atom": 15, "magnetic_order": "none"}, "notes_on_the_results": {"notes": ["The remaining notes are on the crystal's structure and ground state.", "The crystal lies 15 meV per atom above another structure of this formula, one built by analogy with a form of KAlTe₂, in space group I4/mcm.", "The ground state's band edges weren't searched for again with spin–orbit coupling, so its gap with that may be too wide."]}, "run_times": {"this_property": ["Our DFT code, r²SCAN+rVV10 single point with Bader charges (32 atoms, 48 k-points): 55 s on 16 vCPUs (AMD EPYC)."]}}